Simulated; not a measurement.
{"formula": "K2PtCl6", "space_group": "Fm-3m", "property": "point defect", "of": {"defect": "Sr on K's site"}, "method": {"name": "HSE06 supercell at one k-point, with the atoms held where r²SCAN+rVV10 left them after a search in PBEsol, and corrected for its size", "program": "VASP 6.6.1, with our DFT code for the band gap and the permittivities, and pydefect 0.10.1 for the correction"}, "notes": ["Charges from +1 to −1 were calculated, in a supercell of 54 atoms whose images lie 11.8 Å apart. There, at one mean-value k-point, away from Γ, VASP relaxed nine defect structures with PBEsol, and then, with r²SCAN+rVV10, the best at each charge that the defect held. A relaxation stops, often at its first step in the second functional, once it is predicted to gain under 4 meV more in the first or 8 meV in the second, and that gain is counted. One that runs out of steps may have up to 50 meV left. The size correction (after Kumagai and Oba) uses a static permittivity of 6.7.", "Only the nearest neighbours are listed, so longer bonds may be left out.", "In such a compound of Pt, HSE06's gap may be too wide as well as too narrow, and the levels' depths err with it.", "The remaining notes are on the crystal's structure and ground state.", "In our tests on compounds of Rh, Ir, Pd, Pt or Au with oxygen or a halogen, the gap in r²SCAN+rVV10 was typically 30 to 50% narrower than HSE06's, which may itself be too wide.", "With spin–orbit coupling a gap in r²SCAN+rVV10 is usually too narrow, so it needn't be nearer the real one than the gap without."], "caution": "Some of these results are doubtful; see the notes after them.", "structure": {"cell": {"a": 9.661}, "sites": [["K", "8c", 0.25, 0.25, 0.25], ["Pt", "4a", 0, 0, 0], ["Cl", "24e", 0.2407, 0, 0]], "relaxed_in": "r²SCAN+rVV10", "starting_structure": "a measured one from the Crystallography Open Database"}, "values": {"host_band_gap_eV": 3.07, "stable_charges": [1, 0], "further_charges_may_be_stable": true, "transition_levels": [{"charges": "+1/0", "above_valence_band_eV": null, "below_conduction_band_eV": null}]}, "ground_state": {"method": "r²SCAN+rVV10", "program": "our DFT code", "energy_above_hull_meV_per_atom": 0, "magnetic_order": "none"}, "notes_on_the_results": {"notes": ["VASP then ran HSE06 on two of the defect's structures and on the perfect cell, with the atoms held. Those are the states that were stable in r²SCAN or might become so, and the hybrid hasn't tested any other charge. The valence-band top is the perfect cell's highest level, moved by r²SCAN's step from its k-point to the true top, and the gap of 3.1 eV is HSE06's by our DFT code. These values leave out spin–orbit coupling, which narrows the ground state's gap by 0.13 eV.", "As the Fermi level rises through the gap, the defect's charge goes from +1 to 0. (+1/0) isn't settled: at a charge of 0, the study in r²SCAN, with self-interaction taken out, traps its electron, and the hybrid binds it less than that study does, and by under 0.6 eV if at all, on a structure from that study. It isn't known whether the defect can turn negative.", "Counting from the valence-band top, the study from r²SCAN+rVV10's energies, in the same gap, has (+1/0) at 2.15 eV. That study's energy at a charge of 0 isn't plain r²SCAN's, whose self-interaction tends to spread a carrier. The trapped electron's energy is taken from its orbital, as calculated in the same structure without that carrier.", "At a charge of +1, it has 12 Cl at 3.27 to 3.34 Å, where K had 12 Cl at 3.42 Å.", "With self-interaction taken out, the study in r²SCAN traps an electron 0.92 eV from the conduction-band bottom, at a charge of 0. Methods can differ by half an eV or more on such a carrier, even on one structure.", "At a charge of −1 the extra electrons spread widely from each of the search's usual starting structures that settled in PBEsol, whose conduction band lies too low. So three distorted starting structures were relaxed again at a k-point where that band lies 0.13 eV higher. None gave a settled structure with those electrons localised in the gap. A DX centre isn't ruled out.", "These further numbers aren't settled. A state at a charge of 0 isn't counted, since a carrier is bound less than in r²SCAN with its self-interaction taken out. If it is counted, then by HSE06's own states, at +1 and 0, (+1/0) lies 0.31 eV below the conduction-band bottom.", "No starting structure put a second electron into the first one's distortion, so a state with two may lie lower than any here, which would deepen its level or add one.", "The remaining notes are on the crystal's structure and ground state.", "An estimate puts this formula's other structure higher. It rests on a stored DFT result in our DFT code's r²SCAN, shifted by a fit to the scale of our DFT code's r²SCAN+rVV10. Only the shift depends on a structure that a learned potential relaxed."], "on_the_method": {"known_error": "Twenty donors' levels were 0.13 eV from measured ones on average, but the eight deeper than 0.1 eV were 0.3 off and the worst 1.2."}}, "run_times": {"this_property": ["Our DFT code, r²SCAN single point, 2 runs (9 atoms): 4 s (4×4×4 k-mesh) and 6 s (6×6×6 k-mesh) on 4 vCPUs (AMD EPYC).", "Our DFT code, r²SCAN single point with band energies, 2 runs (9 atoms, 4×4×4 k-mesh): 5 s (bands at 20 k-points) and 6 s (bands at 3 k-points) on 4 vCPUs (AMD EPYC).", "Our DFT code, HSE06 single point (9 atoms, 4×4×4 k-mesh): 14 s on 16 vCPUs (Intel Xeon).", "Our DFT code, r²SCAN single point with band energies (9 atoms, 5×5×5 k-mesh, bands at 4 k-points): 5 s on 4 vCPUs (Intel Xeon).", "Our DFT code, r²SCAN DFPT Γ-point phonons, permittivity and Born charges with their ground state (9 atoms, 4×4×4 k-mesh, further k-points of its own for the field's response): 19 s on 16 vCPUs (Intel Xeon).", "pydefect, finite-size charge corrections, 12 runs: 2 to 3 s each on 4 vCPUs, summing to 26 s.", "Its runs, timed or not, include those on the perfect crystal, and the semilocal search for the defect's structures."]}}